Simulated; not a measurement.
{"formula": "MgCuSn", "space_group": "F-43m", "property": "shifts of the vibrations at Γ with pressure", "method": {"name": "harmonic modes at Γ, from force constants by perturbation theory in r²SCAN, in cells with 2% less and more volume, with the shape and atoms relaxed", "program": "The DFT code, with our own scripts for the modes and their slopes", "known_error": "In our only test on a metal, Sb, the slope was nearly twice the measured one, while in 14 insulators without moments, half of 62 measured slopes, all under 10 cm⁻¹ per GPa, were met within 0.4."}, "notes": ["A Grüneisen parameter is −d ln ν/d ln V, and a slope is that times the frequency over the bulk modulus, both at zero pressure and 0 K.", "In our tests, two codes' Grüneisen parameters differed by up to 0.15 for lines above 170 cm⁻¹, and mostly by up to 0.4 for those from 90 to 150, and none under 90 was compared. For a line near 90 cm⁻¹ that pressure softens fast, they were −5.9 and −4.4.", "In our tests on 20 non-magnetic metals in r²SCAN, 1.5 times the k-points along each axis changed the highest line's Grüneisen parameter by 3% or less in 18, and by 10 and 14% in the other two.", "The k-points can move a metal's low modes far: in our tests a denser mesh raised one by half in one metal, and made a large imaginary one real in another.", "The values leave out spin–orbit coupling."], "caution": "Some of these results are doubtful; see the notes after them.", "structure": {"cell": {"a": 6.178}, "sites": [["Mg", "4a", 0, 0, 0], ["Cu", "4c", 0.25, 0.25, 0.25], ["Sn", "4b", 0.5, 0.5, 0.5]], "relaxed_in": "r²SCAN", "starting_structure": "a calculated one from the Materials Project"}, "values": {"highest_mode_slope_cm-1_per_GPa": 5.8, "highest_mode_gruneisen_parameter": 1.84, "least_gruneisen_parameter_of_modes_from_50_cm-1": 1.84, "modes": [{"frequency_cm-1": 162, "symmetry": "T2", "allowed_in": "Raman and infrared", "gruneisen_parameter": 2.0, "slope_cm-1_per_GPa": 4.4, "kinetic_energy_and_motion": "Cu 55%, Sn 41%"}, {"frequency_cm-1": 230, "symmetry": "T2", "allowed_in": "Raman and infrared", "gruneisen_parameter": 1.84, "slope_cm-1_per_GPa": 5.8, "kinetic_energy_and_motion": "Mg 84%"}], "bulk_modulus_GPa": 73}, "ground_state": {"method": "r²SCAN", "program": "dft", "energy_above_hull_meV_per_atom": 0, "magnetic_order": "none"}, "notes_on_the_results": {"notes": ["If it's really a metal, free electrons largely hide the infrared lines.", "A separate calculation of its harmonic spectrum, by frozen waves, found no imaginary mode at its own wavevectors.", "The remaining notes are on the crystal's structure and ground state.", "Learned potentials relaxed some other structures of this formula and put them higher, and DFT didn't calculate them, so one may still be lower."]}, "run_times": {"this_property": ["r²SCAN relaxation in a fixed cell, 3 runs (3 atoms, 15×15×15 k-mesh, 1 step): 9 to 10 s each on 4 vCPUs (AMD EPYC), summing to 29 s.", "r²SCAN DFPT Γ-point phonons with their ground state, 3 runs (3 atoms, 15×15×15 k-mesh): 85 s to 1.8 min each on 16 vCPUs (AMD EPYC), summing to 4.7 min.", "Together these used 78 vCPU-minutes."]}}